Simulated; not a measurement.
{"formula": "Y2In", "space_group": "P6_3/mmc", "property": "Bader charges", "method": {"name": "r²SCAN, with Bader's analysis of the density", "program": "our DFT code", "known_error": "In our tests on over 100 crystals, our DFT code's and VASP's mean charges of an element differed by 0.01 e in the median, and by about 0.3 e at most, in perchlorates, where our DFT code's match a calculation with all the electrons."}, "notes": ["Sites are numbered by element in the order of the structure's list, and are given only where an element's atoms differ by 0.05 e or more.", "A Bader charge is not an oxidation state: in a salt it's usually smaller, and in an alloy it also counts how the atoms share the space.", "Our own script averages the atoms' charges, and gives any maximum of the density on a bond between two like atoms of a non-metal or metalloid to those atoms.", "Electrons between the atoms, as in an electride, count as an atom's unless the density has a maximum there."], "caution": "The crystal's structure or ground state is in some doubt; see the notes after the results.", "values": {"mean_charges_e": {"Y": 1.2, "In": -2.4}, "charges_of_unlike_sites_e": {"Y1": 1.11, "Y2": 1.29}, "mean_basin_volumes_Å3": {"Y": 20.7, "In": 43.8}}, "structure": {"cell": {"a": 5.39, "c": 6.775}, "sites": [["Y", "2a", 0, 0, 0], ["Y", "2c", "1/3", "2/3", 0.25], ["In", "2d", "1/3", "2/3", 0.75]], "relaxed_in": "r²SCAN", "starting_structure": "a measured one from the Crystallography Open Database"}, "ground_state": {"method": "r²SCAN", "program": "our DFT code", "energy_above_hull_meV_per_atom": 0, "magnetic_order": "ferromagnetic"}, "notes_on_the_results": {"notes": ["The remaining notes are on the crystal's structure and ground state.", "DFT often gives a metal weak moments that the real one lacks, so this one's may not be real."]}, "run_times": {"this_property": ["Our DFT code, r²SCAN single point with Bader charges (6 atoms, 1,152 k-points, spin-polarised): 33 s on 4 vCPUs (AMD EPYC)."]}}